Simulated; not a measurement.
{"property": "capture of carriers at a defect's level", "host": "α-Al₂O₃", "formula": "Al2O3", "space_group": "R-3c", "defect": "Zn on a site of Al next to a vacancy of Al", "symbol": "Zn_Al–v_Al", "level": "(-1/-2)", "series": ["Capture at the levels of Zn_Al–v_Al in α-Al₂O₃", "Capture at the (-1/-2) level of Zn_Al in α-Al₂O₃, alone and with a neighbouring defect", "Capture at the (-1/-2) level of v_Al in α-Al₂O₃, alone and with a neighbouring defect"], "method": "Every value is calculated by DFT, and not measured, in our plane-wave PAW DFT code. Each is under its method's name: the screened hybrid HSE06; DD-r²SCAN, which is r²SCAN with a share of 1/ε∞ = 0.322 of unscreened exact exchange; the middle-range hybrid HISS; or plain r²SCAN, whose gap is too narrow. The cell has 190 sites, on r²SCAN's lattice, with one mean-value k-point and smooth cutoffs centred on 510 eV (HSE06 and HISS) and 540 eV (DD-r²SCAN and r²SCAN). Each charge's start came from a search of many sites, shapes and spins in r²SCAN and HSE06, on an earlier build. HSE06 relaxed those starts. To find two states that a downhill path joins, one charge's structure is then given the other charge and relaxed. Each method relaxed both states at those spins, and followed each along the line through the minima, with closed shells kept unpolarised. Lower electronic states were searched for at both minima's structures, and not at the other points. The points take a looser SCF tolerance than the default, which moved a test's energy by under 0.2 meV. Where the carrier leaves its orbital on the defect, the difference of the two curves is extended as a straight line. Levels have Kumagai and Oba's correction (Phys. Rev. B 89, 195205), and count from that method's own band edges. The ions beyond the cell are added, as a second vibration that a point charge displaces, to the relaxation energies, Huang–Rhys factors, light, barriers and cross-sections. Cross-sections follow Alkauskas, Yan and Van de Walle (Phys. Rev. B 90, 075202), on each method's anharmonic curves. All take HSE06's electron–phonon coupling with the bands within 26 meV of the edge, uncorrected for the cell's charge, and a point charge's Sommerfeld factor at HSE06's harmonic mean mass. That analysis is by our own code. There is no spin–orbit coupling, dispersion term, vibrational entropy or narrowing of the gap by vibrations.", "lab_check": {"result": "This kind missed most of the marks that were set before it was compared with measurements. Only its levels passed. The figures are HSE06's, mostly for Si, Ge and GaN, and no gate oxide or silicon nitride was checked.", "levels": "Passed in HSE06 and DD-r²SCAN, and missed in the other two. 55 of 57 were found, and missed by 0.13 eV on average (10% of the gap), and by up to 0.67. DD-r²SCAN's missed by 0.13, HISS's by 0.18 and r²SCAN's by 0.28. Differences within a host missed by 0.14 eV, which is 90% of their mean size, though those over 0.2 eV had the right sign in 93% of pairs. The only three in oxides (Ga₂O₃ and ZnO) were all about 0.4 eV too shallow (34 to 71% of their depth). HSE06's gaps of GaN and AlN are 8% too narrow, and the other hybrids' 5 to 16% too wide. Oxides' gaps may be further off.", "relaxation_energies": "Missed. 20 were too large by 0.17 eV on average (53% of the measured mean), as an offset and not a factor, and the other hybrids' were larger still. In GaN about 0.07 eV of that comes from how the measured ones are defined. Changes within a host were good to 28%, and those over 0.1 eV had the right sign in 96% of pairs. Ten phonon energies were 37% too low, largely as they leave out the ions beyond the cell.", "light": "Missed. All 16 energies were too low, by 0.45 eV on average (17%; DD-r²SCAN's missed by 12% and HISS's by 11%) and by up to 1.3 in ZnO, though changes over 0.2 eV within a host all had the right sign. Ten widths in GaN were within 11% on average, but their order was unreliable.", "cross_sections": "Missed badly. 30 of 44 got a value. The 16 that release under three times their relaxation energy were off by a median factor of 10, and by up to 10⁵. The other 14 were off by a median factor of about 6,000, and by up to 10¹⁰ or more, nearly all too low, as were all 7 at attractive centres.", "barriers": "Missed. The cross-sections' own had a value for only 11, which missed by 0.02 eV on average, or as much as their size. Of the 16 classical barriers on the curves, 8 were under 0.1 eV, and the rest were 0.12 to 2.3 eV. So a high barrier or a small cross-section here doesn't show that the real capture is slow."}, "known_error": "A random sample, of 69 levels of 25 defects, was repeated in HSE06 in a cell about twice as large, at one k-point. In gaps over 2 eV the levels moved by 0.3% of the gap on average, the relaxation energies by 1.5% of their mean and the barriers by 5% of theirs. In narrower gaps those were 1.3%, 7% and 27%, the last mostly in a few cases. Cross-sections typically moved under twofold, but at worst by over 10⁵ (in Ge). By the later, fuller set of those repeats, about one in nine distances between the minima, and one in seven Huang–Rhys factors, moved by 10% or more. Searching 26 crossings in all coordinates changed their barriers by about 20% of their mean, and lowered 5 by over 0.1 eV. In a small cell, VASP's HSE06 repeated 172 sums of the two relaxation energies to 0.3% of their mean in the wider gaps, and to 0.5% in the narrower. In one more it ended in another electronic state, and was 55% higher. A barrier that rests on an extended curve is rough. Searching 61 defects again, with three times the random moves, found a lower state at 7 of their 183 stable charges (4%).", "definitions": "Q is the mass-weighted distance along the straight line from the higher charge's minimum (x = 0) to the lower's (x = 1). A charge's relaxation energy is its energy at the other's structure above its own minimum. Its phonon energy is from the cell's curvature along Q about that minimum, and its Huang–Rhys factor counts the phonons in its relaxation. A barrier on the curves is the least classical energy at which the two states meet, with the carrier at its band's edge. Tunnelling or a crossing off the line can make a real activation energy far lower, and a repulsive centre's field adds to it. Marcus's is (released − λ)²/4λ, for the mean relaxation energy λ, where the two are within twofold. A capture is inverted if it releases more than the final charge's relaxation energy. Light's energies are vertical ones, between the level and that band's edge. They're given where they lie in the gap and both charges keep the carrier on the defect, and don't show that it glows. A width is at half height, for a Gaussian. It takes one vibration along the line for all those in the cell, and so is narrower than they would give wherever soft and stiff ones both take part. A cross-section is for direct capture by many phonons alone, into one final structure, and is the coefficient over √(3kT/m), with the density-of-states mass. It leaves out capture through excited or hydrogen-like states, other vibrations, Auger capture and light, so a real one can be far larger. The carrier is taken to be in its band, though many oxides trap holes by themselves. A host's atom between the sites, with an empty site beside it, has sometimes just swung aside by about 1 Å, with its bonds whole. A small v is a vacancy.", "notes_with_values_in_HSE06_unless_they_name_another_method": ["Some of these results are doubtful; see the notes after them."], "band_gap_eV": {"HSE06": 8.11, "DD-r²SCAN": 10.15, "HISS": 9.45, "r²SCAN": 7.15}, "level_above_valence_band_eV": {"HSE06": 1.81, "DD-r²SCAN": 2.88, "HISS": 2.34, "r²SCAN": 1.17}, "distance_between_the_minima_u½Å": {"HSE06": 1.5, "DD-r²SCAN": 1.58, "HISS": 1.58, "r²SCAN": 0.97}, "longest_move_of_an_atom_Å": {"HSE06": 0.15, "DD-r²SCAN": 0.16, "HISS": 0.16, "r²SCAN": 0.09}, "part_of_each_relaxation_energy_from_ions_beyond_the_cell_eV": 0.39, "states": [{"charge": -1, "net_spin_μB": 3, "structure_in_HSE06": "One Zn lies on a 6-fold site of Al, with 6 O at 1.92 to 2.18 Å. A 6-fold site of Al is empty, 3.62 Å from the Zn.", "relaxation_energy_eV": {"HSE06": 1.09, "DD-r²SCAN": 1.57, "HISS": 1.56, "r²SCAN": 0.58}, "phonon_energy_meV": {"HSE06": 60, "DD-r²SCAN": 64, "HISS": 64, "r²SCAN": 48}, "Huang_Rhys_factor": {"HSE06": 15.0, "DD-r²SCAN": 22.0, "HISS": 22.0, "r²SCAN": 7.6}}, {"charge": -2, "net_spin_μB": 2, "structure_in_HSE06": "One Zn lies on a 6-fold site of Al, with 6 O at 1.92 to 2.20 Å. A 6-fold site of Al is empty, 3.62 Å from the Zn.", "relaxation_energy_eV": {"HSE06": 1.19, "DD-r²SCAN": 1.6, "HISS": 1.61, "r²SCAN": 0.73}, "phonon_energy_meV": {"HSE06": 63, "DD-r²SCAN": 67, "HISS": 67, "r²SCAN": 54}, "Huang_Rhys_factor": {"HSE06": 16.0, "DD-r²SCAN": 22.0, "HISS": 22.0, "r²SCAN": 9.8}}], "electron_capture": {"reaction": "Zn_Al–v_Al(-1) + e⁻ → Zn_Al–v_Al(-2)", "centre": "repulsive", "energy_released_eV": {"HSE06": 6.3, "DD-r²SCAN": 7.27, "HISS": 7.1, "r²SCAN": 5.98}, "barrier_rests_on_an_extended_curve_in": "HSE06, DD-r²SCAN, HISS and r²SCAN", "barrier_on_the_curves_eV": {"HSE06": "over 2.5", "DD-r²SCAN": "over 2.5", "HISS": "over 2.5", "r²SCAN": "over 2.5"}, "Marcus's_barrier_eV": {"HSE06": "over 2.5", "DD-r²SCAN": "over 2.5", "HISS": "over 2.5", "r²SCAN": "over 2.5"}, "emitted_light_eV": {"HSE06": 5.11, "DD-r²SCAN": 5.67, "HISS": 5.5, "r²SCAN": 5.25}, "its_width_at_0_K_eV": {"HSE06": 0.6, "DD-r²SCAN": 0.74, "HISS": 0.72, "r²SCAN": 0.59}, "absorbed_light_that_frees_the_carrier_eV": {"HSE06": 7.39, "DD-r²SCAN": 8.84, "HISS": 8.66, "r²SCAN": 6.56}, "doubts_on_the_cross_section": "In HSE06 the capture releases over three times its relaxation energy, where one vibration gives far too little, and other routes usually take over.", "direct_multiphonon_cross_section_at_300_K_cm²": {"HSE06": "under 1e-24", "DD-r²SCAN": "under 1e-24", "HISS": "under 1e-24", "r²SCAN": "under 1e-24"}, "in_HSE06": {"coupling_eV_per_u½Å": 0.015, "coupling_taken_at": "Zn_Al–v_Al(-1)", "Sommerfeld_factor_at_300_K": 0.011}}, "hole_capture": {"reaction": "Zn_Al–v_Al(-2) + h⁺ → Zn_Al–v_Al(-1)", "centre": "attractive", "energy_released_eV": {"HSE06": 1.81, "DD-r²SCAN": 2.88, "HISS": 2.34, "r²SCAN": 1.17}, "barrier_rests_on_an_extended_curve_in": "HSE06, DD-r²SCAN and HISS", "barrier_on_the_curves_eV": {"HSE06": "0.1 to 0.2, by where the extension begins"}, "Marcus's_barrier_eV": {"HSE06": 0.1, "DD-r²SCAN": 0.26, "HISS": 0.09, "r²SCAN": 0.1}, "emitted_light_eV": {"HSE06": 0.73, "DD-r²SCAN": 1.31, "HISS": 0.78, "r²SCAN": 0.59}, "its_width_at_0_K_eV": {"DD-r²SCAN": 0.73}, "absorbed_light_that_frees_the_carrier_eV": {"HSE06": 3.01, "DD-r²SCAN": 4.48, "HISS": 3.95, "r²SCAN": 1.9}, "doubts_on_the_cross_section": "An attractive centre often captures much faster through its hydrogen-like states.", "direct_multiphonon_cross_section_at_300_K_cm²": {"DD-r²SCAN": 5.3e-19, "HISS": 2e-17, "r²SCAN": 8.3e-18}, "its_range_among_the_hybrids_in_decades": 1.6, "in_HSE06": {"coupling_eV_per_u½Å": 0.0011, "coupling_taken_at": "Zn_Al–v_Al(-1)", "Sommerfeld_factor_at_300_K": 31.0}}, "agreement_between_methods": {"the_level_lies": {"in the gap's lower half": "HSE06, DD-r²SCAN, HISS and r²SCAN"}, "the_lower_barrier_on_the_curves_is": {"the hole's": "DD-r²SCAN, HISS and r²SCAN"}, "the_electron's_capture_is": {"inverted": "HSE06, DD-r²SCAN, HISS and r²SCAN"}, "the_hole's_capture_is": {"inverted": "HSE06, DD-r²SCAN, HISS and r²SCAN"}, "range_of_λ_among_the_hybrids_as_percent_of_its_mean": 31}, "atoms_in_HSE06": {"orbital_that_takes_the_carrier": "By Löwdin's projections at x = 0.5 and one k-point, which can make like atoms differ, it has 56% on O5 (mostly p), 10% on O12 (mostly p) and 6% on O6 (mostly p), and 3% on the half of the atoms that is furthest from the defect.", "bonds_and_near_distances_that_change_most_Å_from_-1_to_-2": ["Al2–O14 1.900 → 2.026", "Al1–O13 1.864 → 1.985", "Al2–O5 1.871 → 1.766", "O5–Al1 1.940 → 1.838", "O12–Al4 1.904 → 1.812", "O5–Al3 1.934 → 1.844", "O7–O5 3.260 → 3.172", "O2–O8 3.969 → 4.040", "O5–O9 4.127 → 4.059"], "shortest_distances_between_a_vacancy's_neighbours_Å": ["O–O 2.66 → 2.66 (2.53 in the perfect crystal)", "O–O 2.67 → 2.69 (2.53 in the perfect crystal)", "O–O 2.68 → 2.69 (2.53 in the perfect crystal)", "O–O 2.75 → 2.78 (2.62 in the perfect crystal)", "O–O 2.75 → 2.81 (2.73 in the perfect crystal)", "O–O 2.81 → 2.82 (2.62 in the perfect crystal)"], "columns": "atom | place at x = 0, in Å from the defect's middle | move to x = 1, in Å | moments at x = 0 and 1, in μB | Bader charges likewise", "nearest_atoms": ["Zn1 | 1.20 -0.69 1.16 | -0.01 0.00 0.02 | 0.05 0.03 | 1.40 1.39", "O1 | 2.98 -0.80 1.89 | 0.00 0.00 0.00 | 0.01 0.01 | -1.63 -1.64", "O2 | -0.28 -0.83 -0.38 | 0.04 -0.03 0.02 | 0.71 0.72 | -1.03 -1.01", "O3 | 0.16 -2.17 1.88 | 0.00 -0.01 0.01 | 0.02 0.02 | -1.62 -1.63", "O4 | 0.39 0.94 1.85 | 0.00 0.00 0.01 | 0.02 0.02 | -1.62 -1.63", "O5 | -3.07 0.57 -0.30 | 0.11 -0.02 0.04 | 0.73 0.03 | -1.06 -1.68", "O6 | -1.94 -0.66 -2.56 | 0.00 0.00 -0.03 | 0.06 0.03 | -1.66 -1.69", "O7 | -0.37 2.39 -0.30 | 0.00 -0.01 0.00 | 0.72 0.73 | -1.06 -1.05", "O8 | -1.98 2.01 -2.58 | 0.01 0.01 -0.03 | 0.02 0.01 | -1.69 -1.70", "O9 | 0.35 0.69 -2.60 | 0.00 0.00 0.00 | 0.02 0.02 | -1.69 -1.69", "O10 | 1.92 -1.96 -0.39 | 0.00 0.00 0.00 | 0.09 0.11 | -1.60 -1.59", "O11 | 1.92 0.64 -0.40 | 0.01 0.00 0.00 | 0.01 0.00 | -1.67 -1.68", "Al1 | -3.48 -0.69 -1.71 | 0.07 0.10 0.09 | 0.01 0.00 | 2.59 2.59", "Al2 | -3.61 2.14 0.56 | 0.05 -0.11 -0.08 | 0.01 0.00 | 2.59 2.58", "Al3 | -3.59 -0.72 1.05 | 0.00 0.06 -0.07 | 0.01 0.00 | 2.58 2.58", "O12 | -5.00 -0.65 -0.31 | -0.07 -0.06 0.01 | 0.13 0.00 | -1.62 -1.72", "O13 | -4.30 -2.18 -2.49 | 0.02 0.01 0.01 | 0.00 0.00 | -1.73 -1.72", "O14 | -4.32 3.34 1.85 | 0.01 -0.01 -0.01 | 0.00 0.00 | -1.73 -1.73", "Al4 | -5.95 -2.07 0.54 | 0.00 0.00 -0.01 | 0.01 0.00 | 2.58 2.58"]}, "curves_in_HSE06": {"columns": "x | Q in u½Å | the cell's energy in eV above its own minimum, of Zn_Al–v_Al(-1) | of Zn_Al–v_Al(-2). Brackets mark a point that the curve leaves out, as one charge's electrons are changing their state there or before it, and a dash one that wasn't obtained.", "points": ["-1.57 | -2.35 | 2.608 | –", "-1.16 | -1.74 | 1.406 | (2.770)", "-0.77 | -1.15 | 0.607 | (1.862)", "-0.39 | -0.58 | 0.151 | 1.262", "0.00 | 0.00 | 0.000 | 0.797", "0.25 | 0.38 | 0.060 | 0.508", "0.50 | 0.75 | 0.227 | 0.248", "0.75 | 1.13 | 0.466 | 0.065", "1.00 | 1.50 | (0.691) | 0.000", "1.37 | 2.06 | (0.970) | 0.151", "1.73 | 2.60 | – | 0.607", "2.11 | 3.16 | – | 1.406", "2.49 | 3.74 | – | 2.606"]}, "host_crystal": {"primitive_cell_Å": ["-4.7596 0.0000 0.0000", "2.3798 -4.1219 0.0000", "-2.3798 1.3740 4.3321"], "supercell_matrix": [[-2, -3, -1], [0, 2, -1], [3, 0, -1]], "nearest_image_Å": 12.7, "means_over_directions_in_r²SCAN": {"optical_permittivity": 3.1, "static_permittivity": 10.1, "mean_longitudinal_optical_phonon_meV": 108}, "masses_of_one_band_and_valley_in_HSE06": {"electron": {"density_of_states": 0.38, "harmonic_mean": 0.38}, "hole": {"density_of_states": 2.1, "harmonic_mean": 0.9}}}, "notes_on_the_results": {"notes_with_values_in_HSE06_unless_they_name_another_method": ["In the search for starts Zn_Al–v_Al(-1) had another spin within 0.1 eV, so its spin is undecided.", "In HSE06 the carrier moves to other atoms on the way to the conduction band, and the curves follow it. Its first orbital might give a lower barrier.", "In HSE06 the range of the hole's barrier includes an extension from a point at which two orbitals seem to mix, which tends to be too high.", "In HSE06 the carrier changes its orbital on the defect between the minima. The curves keep to one orbital, so barriers beyond that change are less sure.", "In r²SCAN the carrier moves to other atoms on the way to the valence band, and the curves follow it. Its first orbital might give a lower barrier."]}, "run_times": ["HSE06 relaxation and search for lower electronic states in our DFT code, 3 runs (189 atoms): 27 to 36 s each on one H100.", "HSE06 in our DFT code: both charges' relaxations, the points of both curves, and the searches for lower electronic states (189 atoms): 227 s on one H100.", "HSE06 relaxation of the perfect supercell, and band edges in the primitive cell, in our DFT code (190 atoms): 22 s on one H200.", "HSE06 electron–phonon couplings with the band edges in our DFT code (189 atoms): 147 s on one H100.", "DD-r²SCAN in our DFT code: both charges' relaxations, the points of both curves, and the searches for lower electronic states (189 atoms): 272 s on one H100.", "DD-r²SCAN relaxation of the perfect supercell, and band edges in the primitive cell, in our DFT code (190 atoms): 14 s on one H200.", "HISS in our DFT code: both charges' relaxations, the points of both curves, and the searches for lower electronic states (189 atoms): 295 s on one H100.", "HISS relaxation of the perfect supercell, and band edges in the primitive cell, in our DFT code (190 atoms): 28 s on one H200.", "r²SCAN in our DFT code: both charges' relaxations, the points of both curves, and the searches for lower electronic states (189 atoms): 834 s on 32 vCPUs (Intel Xeon 6975P-C).", "r²SCAN relaxation of the perfect supercell, and band edges in the primitive cell, in our DFT code (190 atoms): 12 s on 32 vCPUs (AMD EPYC)."]}